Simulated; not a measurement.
{"formula": "CsOsF6", "space_group": "R-3m", "property": "electric field gradients and quadrupole couplings", "method": {"name": "r²SCAN", "program": "dft", "known_error": "These runs use the DFT code's usual PAW data, as the ground state did."}, "notes": ["The gradients are for atoms at rest. Vzz is the tensor's principal value of largest size. A coupling is the size of eQVzz/h, for the isotope's tabulated quadrupole moment Q (Stone, IAEA, INDC(NDS)-0833, 2021).", "Spin–orbit coupling is left out, which can move the gradients at and beside Os. In our tests it moved some heavy elements' by next to nothing, and Bi's in Bi₂Se₃ by over half.", "We haven't compared a gradient at Os with measurement, so the known error doesn't cover it.", "The gradients are those of the magnetic state, whose order, uneven filling of the orbitals or slight distortion can give a site a gradient or an asymmetry that the structure's symmetry forbids. Where it makes a site's atoms differ, the largest is given. An NQR line leaves out the hyperfine field of that order, which would split it.", "The gradient at Os depends on how its open d shell is filled, which spin–orbit coupling, left out here, can change. In our tests on four salts of Fe with nearly degenerate d orbitals, the splittings were mostly 1.6 to 3 times too large.", "The remaining notes are on the crystal's structure and ground state.", "With spin–orbit coupling a gap in r²SCAN is usually too narrow, so it needn't be nearer the real one than the gap without.", "The magnetic orders were compared without spin–orbit coupling, which is strong on Os, and can change which is lowest.", "r²SCAN can choose the wrong magnetic order, or give one to a crystal that really has none."], "caution": "The crystal's structure or ground state is in some doubt; see the notes after the results.", "structure": {"cell": {"a": 8.017, "c": 8.016}, "sites": [["Cs", "3a", 0, 0, 0], ["Os", "3b", 0, 0, 0.5], ["F", "18h", 0.11, 0.89, 0.6388]], "relaxed_in": "r²SCAN", "starting_structure": "a calculated one from the Alexandria database"}, "values": {"sites": {"Cs": {"Vzz_1e21_V_per_m2": 3.87, "asymmetry": 0.0, "isotope": "133Cs", "quadrupole_coupling_size_MHz": 0.321, "highest_NQR_line_MHz": 0.069}, "Os": {"Vzz_1e21_V_per_m2": -2.03, "asymmetry": 0.0, "Vzz_axis": "along c", "isotope": "189Os", "quadrupole_coupling_size_MHz": 42.3, "highest_NQR_line_MHz": 21.1}, "F": {"Vzz_1e21_V_per_m2": 13.7, "asymmetry": 0.06}}}, "ground_state": {"method": "r²SCAN", "program": "dft", "energy_above_hull_meV_per_atom": 0, "magnetic_order": "antiferromagnetic"}, "notes_on_the_results": {"notes": ["By Löwdin's projections in the DFT code, Os's d orbitals hold 5.36 electrons, and dxy + dx²−y² − (dxz + dyz)/2 − dz² is +0.01, with z along the axis of Vzz. These counts move charge from anions to cations, so they compare only between sites with like neighbours, and to about 0.03 electron. A positive imbalance makes Vzz more positive, but uneven p orbitals, which aren't counted, often outweigh it.", "The remaining notes are on the crystal's structure and ground state.", "Without a U, the gap in r²SCAN of a compound with moments on an open d shell can be several times too narrow."]}, "run_times": {"this_property": ["r²SCAN single point with electric field gradients (16 atoms, 175 k-points, spin-polarised): 32 s on 4 vCPUs (Intel Xeon).", "r²SCAN single point (16 atoms, 175 k-points, spin-polarised): 9 s on 16 vCPUs (AMD EPYC).", "Together these used 4.5 vCPU-minutes."]}}